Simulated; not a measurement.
{"formula": "Na2Fe(SO4)F3", "space_group": "P2_1/m", "property": "effective masses", "method": {"name": "r²SCAN+U without spin–orbit coupling or phonons, as the bare bands' conductivity masses, averaged over each edge's carriers at 300 K", "program": "The DFT code and BoltzTraP2 26.3.1"}, "notes": ["A carrier's mass is the harmonic mean over directions.", "The distance to the next band is the least at one k-point, among the states within 0.1 eV of the edge.", "The moments are held in their order, which a real crystal may have lost at 300 K. Another order, even of nearly the same energy, can halve or double a heavy mass.", "Values are capped at 50 mₑ. A heavier mass is only rough, and the interpolation's noise can make it far too light.", "These masses can depend strongly on the U, and with the same U two codes differed by a quarter in one of our tests. Real carriers in such a crystal may hop as small polarons, which are left out.", "Coordinates of k are in the reciprocal axes of the conventional cell.", "The remaining notes are on the crystal's structure and ground state.", "In our tests on oxides, the gap in r²SCAN with a U missed measured ones by 0.5 eV on average, and was about as often too wide as too narrow.", "r²SCAN+U can choose the wrong magnetic order, or give one to a crystal that really has none."], "caution": "Some of these results are doubtful; see the notes after them.", "structure": {"cell": {"a": 5.665, "b": 7.385, "c": 6.907, "beta": 110.18}, "sites": [["Na", "2a", 0, 0, 0], ["Na", "2e", 0.0632, 0.25, 0.5921], ["Fe", "2d", 0.5, 0, 0.5], ["S", "2e", 0.5362, 0.25, 0.1191], ["O", "2e", 0.2745, 0.25, 0.9772], ["O", "2e", 0.7225, 0.25, 0.0181], ["O", "4f", 0.4204, 0.5858, 0.7442], ["F", "2e", 0.4556, 0.25, 0.5764], ["F", "4f", 0.147, 0.5063, 0.3496]], "relaxed_in": "r²SCAN+U (U = 2.5 eV on Fe)", "starting_structure": "a calculated one from the Materials Project"}, "values": {"electron_mass_mₑ": "over 50", "electron_masses_by_direction_mₑ": {"along b": 42, "along c": "over 50", "normal to the bc plane": "over 50"}, "electron_density_of_states_mass_mₑ": 29, "effective_density_of_conduction_states_at_300_K_per_cm3": 3.8e+21, "conduction_bottom_at": "zone-boundary point k = (0, 0.5, 0)", "distance_to_the_next_conduction_band_of_its_spin_eV": 0.14, "hole_mass_mₑ": 9.7, "hole_masses_by_direction_mₑ": {"at 18° from a": 5.9, "at 18° from the normal to the ab plane": 14, "along b": 14}, "hole_density_of_states_mass_mₑ": 9.9, "effective_density_of_valence_states_at_300_K_per_cm3": 7.8e+20, "valence_top_at": "Γ", "distance_to_the_next_valence_band_of_its_spin_eV": 0.0}, "ground_state": {"method": "r²SCAN+U", "program": "dft", "energy_above_hull_meV_per_atom": 3, "magnetic_order": "antiferromagnetic"}, "notes_on_the_results": {"notes": ["Electrons, whose edge lies at the zone-boundary point k = (0, 0.5, 0): 42.0 mₑ along b, 530 along c and 7300 normal to the bc plane, with a harmonic mean of 120. Their density-of-states mass, with all bands and valleys, is 28.6 mₑ. At the edge's own wavevector, the next band of its spin lies 0.17 eV higher. Among the states within 0.1 eV of the edge, that vertical distance falls to about 0.14 eV."], "on_the_method": {"known_error": "We have no test on magnets or on bands as narrow as its electrons' and holes', whose masses depend strongly on the functional and the U, and whose real carriers often hop as small polarons."}}, "run_times": {"this_property": ["r²SCAN+U single point with band energies, 5 runs (22 atoms, 144 k-points, spin-polarised): from 37 s (bands at 100 k-points) to 1.9 min (bands at 129 k-points) on 16 vCPUs (AMD EPYC), summing to 6.2 min.", "BoltzTraP2, band interpolation and Boltzmann transport (22 atoms, 16 bands, 496 irreducible k-points): 15 s on 4 vCPUs (AMD EPYC).", "Together these used 1.7 vCPU-hours."]}}